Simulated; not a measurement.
{"formula": "Sc2Au2Zn", "space_group": "P4/mbm", "property": "relaxed structure and formation energy", "method": {"name": "r²SCAN", "program": "our DFT code", "known_error": "On alloys and other crystals with few anions or none in our tests, it missed measured formation enthalpies by 0.05 eV per atom and volumes by 1.5% on average. Its competing phases and elements may have used any of our builds. Put on one zero, their energies agreed within 0.13 meV per atom in nine of ten, but about one magnetic run in fifty ended in another state."}, "notes": ["A learned potential took the relaxation's first steps, and DFT finished it. No distortion of lower symmetry was looked for, except any that an order of spins or orbitals brings, so the crystal may be unstable against one.", "The values with spin–orbit coupling rest on a further run, with no atom moved. All the others leave it out. In our tests on six compounds, our DFT code and VASP differed by 0.01 eV per atom on average in the coupling's effect on the formation energy.", "The hull is built from a list of measured and predicted phases of these elements, in the same method. Most of those were relaxed by a learned potential and then loosely by DFT, which in a few left the potential's cell as it was.", "In our tests the cohesive energies of 22 transition metals missed by 0.4 eV per atom on average, and a compound carries its elements' errors in proportion.", "The states at the Fermi level are averaged over about 0.1 eV.", "The formation energy is relative to hcp Sc (ferromagnetic in r²SCAN, unlike the real metal; the moments lower that metal by about 40 meV per Sc atom), fcc Au and hcp Zn.", "Our list of phases has no other structure of this formula, so none was compared."], "structure": {"cell": {"a": 7.441, "c": 3.505}, "sites": [["Sc", "4g", 0.166, 0.666, 0], ["Au", "4h", 0.3644, 0.8644, 0.5], ["Zn", "2b", 0, 0, 0.5]], "relaxed_in": "r²SCAN", "before_relaxation": {"source": "a calculated one from the Alexandria database", "space_group": "P4/mbm", "cell": {"a": 7.549, "c": 3.484}, "sites": [["Sc", "4g", 0.1657, 0.6657, 0], ["Au", "4h", 0.365, 0.865, 0.5], ["Zn", "2b", 0, 0, 0.5]]}}, "values": {"formation_energy_eV_per_atom": -0.673, "energy_above_hull_meV_per_atom": 73, "cohesive_energy_eV_per_atom": 3.95, "band_gap_eV": 0.0, "states_at_fermi_level_per_eV_per_atom": 0.8, "unenhanced_sommerfeld_coefficient_mJ_per_K2_per_mol_of_atoms": 1.88, "density_g_per_cm3": 9.4, "volume_Å3_per_atom": 19.41, "magnetic_order": "none", "formation_energy_with_spin_orbit_eV_per_atom": -0.708, "band_gap_with_spin_orbit_eV": 0.0, "states_at_fermi_level_with_spin_orbit_per_eV_per_atom": 0.82, "dimensions_of_bonding": 3, "is_polar": false, "nearest_neighbours_Å": {"Sc–Au": 2.73, "Au–Zn": 2.89}, "neighbours": {"Sc": "6 Au (2 at 2.73 and 4 at 2.86 Å), 4 Zn at 3.28 Å and 3 Sc (1 at 3.49 and 2 at 3.50 Å)", "Au": "6 Sc (2 at 2.73 and 4 at 2.86 Å), 1 Au at 2.86 Å and 2 Zn at 2.89 Å", "Zn": "4 Au at 2.89 Å and 8 Sc at 3.28 Å"}, "shortest_distances_of_other_pairs_Å": {"Zn–Zn": 3.5}, "lowest_mixture_of_other_formulas": [{"formula": "ScAuZn", "space_group": "P-62m", "share_of_atoms": 0.6, "formation_energy_eV_per_atom": -0.669, "structure_is_from": "OQMD"}, {"formula": "ScAu", "space_group": "Cmcm", "share_of_atoms": 0.4, "formation_energy_eV_per_atom": -0.86, "structure_is_by_analogy": true}], "energy_above_that_mixture_meV_per_atom": 73}, "notes_on_the_results": {"notes": ["The ScAu in the mixture lies 5 meV per atom below a measured form, which is in space group Pm-3m (COD 1510291).", "No lower state came from starting with parallel or opposed spins. The first, coarse run had moments, which died in the relaxation."]}, "run_times": {"relaxation_and_ground_state": ["The learned potential PET-MAD, first guess at the structure, which DFT may not use (10 atoms): 9 s on 4 vCPUs (AMD EPYC).", "Our DFT code, r²SCAN single point, 9 runs (10 atoms): from 9 s (160 k-points, light settings) to 37 s (160 k-points, spin-polarised, light settings) on 4 vCPUs (Intel Xeon), summing to 2.9 min.", "Our DFT code, r²SCAN single point, 3 runs (20 atoms, 96 k-points, spin-polarised, light settings): 18 to 36 s each on 16 vCPUs (Intel Xeon), summing to 78 s.", "Our DFT code, r²SCAN relaxation, 3 runs (10 atoms): from 11 s (192 k-points, spin-polarised, 5 steps) to 18 s (448 k-points, 6 steps) on 16 vCPUs, summing to 45 s.", "Our DFT code, r²SCAN single point with band energies (10 atoms, 224 k-points, bands at 138 k-points): 15 s on 16 vCPUs (Intel Xeon).", "Our DFT code, r²SCAN single point with density of states (10 atoms, 108 k-points, 864-point k-mesh for the density of states): 16 s on 4 vCPUs (AMD EPYC).", "Our DFT code, r²SCAN+SOC single point with density of states (10 atoms, 108 k-points, 864-point k-mesh for the density of states): 15 s on 16 vCPUs (AMD EPYC).", "Together these used 54 vCPU-minutes."]}}